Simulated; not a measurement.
{"material": "amorphous Ba₄₀Hf₃₀Zr₃₀ oxide", "nominal_atomic_percent": {"Ba": 15.38, "Hf": 11.54, "O": 61.54, "Zr": 11.54}, "how_its_cells_were_made": "The learned potential PET-MAD-S 1.6 cooled 6 melts of about 104 atoms (starting temperature 4300 to 4500 K) at 95 to 99 K/ps, with its pressure corrected to DFT's, to 45% of their starting temperature, and then to 300 K in a few ps. VASP, in r²SCAN+rVV10 without spin, then relaxed each glass's atoms and volume at 0 K. Springs kept the hot anions from pairing. So fast a quench leaves more disorder than a real glass has, and the composition may really crystallise or unmix.", "cell": "Number 6 of 6. One cell's values scatter about the glass's.", "atoms_in_the_cell": {"Ba": 16, "Hf": 12, "O": 64, "Zr": 12}, "structure": {"method": "A learned potential's quench, last relaxed in r²SCAN+rVV10 by our DFT code.", "cubic_cell_side_angstrom": 11.992, "positions_angstrom": {"Ba": [[9.86, 9.5, 1.14], [1.62, 10.58, 3.85], [1.07, 7.75, 11.51], [11.33, 1.79, 7.58], [8.04, 8.89, 8.79], [4.81, 6.84, 10.38], [5.0, 9.49, 6.38], [8.51, 0.64, 10.27], [5.26, 9.0, 1.64], [10.31, 4.48, 11.01], [2.64, 6.69, 3.45], [11.56, 0.96, 0.72], [1.96, 3.62, 0.78], [2.19, 1.32, 9.62], [8.02, 2.92, 4.87], [9.18, 7.96, 5.18]], "Hf": [[5.8, 5.67, 5.97], [4.04, 0.9, 6.6], [2.43, 10.67, 0.27], [8.31, 5.19, 8.08], [5.5, 3.64, 8.52], [4.11, 10.49, 9.68], [11.0, 7.03, 8.41], [2.7, 3.75, 6.82], [2.79, 2.45, 3.91], [4.58, 1.14, 0.47], [2.59, 7.12, 6.87], [7.5, 6.21, 1.54]], "O": [[5.5, 6.01, 1.77], [2.12, 10.74, 10.16], [5.71, 10.21, 3.82], [8.81, 2.51, 0.07], [8.91, 6.09, 2.96], [6.02, 4.76, 4.24], [6.51, 2.7, 10.03], [7.55, 8.03, 1.0], [2.55, 5.65, 11.33], [9.26, 3.61, 8.72], [10.26, 8.62, 7.35], [4.39, 4.95, 7.17], [6.56, 5.33, 9.19], [11.65, 1.03, 5.09], [2.15, 9.03, 6.31], [0.37, 10.44, 11.96], [0.85, 4.28, 7.62], [0.03, 6.05, 9.85], [3.84, 9.37, 11.44], [10.26, 5.71, 6.94], [1.26, 1.83, 2.77], [2.77, 6.73, 8.75], [4.46, 1.98, 2.63], [8.92, 0.45, 5.62], [10.63, 4.12, 4.68], [8.86, 10.3, 3.78], [3.28, 0.46, 4.54], [9.06, 11.85, 0.78], [9.77, 10.22, 10.29], [9.88, 1.58, 3.05], [5.69, 0.14, 5.58], [3.78, 11.32, 7.84], [4.84, 3.28, 0.41], [6.57, 1.21, 0.48], [11.5, 3.84, 1.99], [3.35, 3.7, 8.96], [0.1, 11.2, 7.94], [2.47, 0.79, 0.29], [7.13, 3.42, 2.08], [5.19, 1.84, 7.81], [2.25, 1.78, 7.15], [2.37, 9.29, 1.77], [7.39, 6.66, 6.62], [2.17, 5.54, 5.73], [0.07, 6.38, 4.09], [0.84, 3.4, 10.56], [11.27, 0.68, 10.1], [9.23, 6.6, 9.27], [4.36, 11.46, 1.63], [5.36, 9.1, 9.02], [1.23, 3.37, 5.01], [11.25, 6.72, 1.13], [0.11, 8.73, 9.13], [3.22, 4.27, 2.99], [4.35, 7.14, 5.62], [11.44, 10.04, 5.24], [7.03, 0.72, 3.35], [7.79, 5.19, 11.9], [3.97, 2.83, 5.49], [11.47, 11.19, 2.64], [0.5, 7.09, 6.9], [6.87, 4.04, 6.93], [7.53, 9.76, 6.38], [4.65, 0.1, 10.71]], "Zr": [[8.25, 1.3, 1.75], [7.52, 11.17, 5.04], [10.46, 11.57, 4.28], [5.24, 4.06, 2.49], [11.62, 2.56, 3.79], [11.67, 10.69, 9.95], [1.73, 4.93, 9.65], [0.01, 5.21, 5.86], [0.18, 9.46, 7.03], [6.93, 3.33, 11.81], [10.86, 5.62, 2.67], [5.08, 0.1, 3.52]]}}, "density": {"method": "The volume that VASP's r²SCAN+rVV10 gave after the learned potential's quench.", "known_error": "It was 4% from the measured density (root mean square) in 45 oxide glasses and dense films.", "g_per_cm3": 6.22}, "thermal_conductivity": {"method": "Calculated by the harmonic theory of Allen and Feldman, in r²SCAN+rVV10 without spin, by our plane-wave PAW DFT code. That relaxed the cell's atoms again at its volume, to 0.003 eV/Å, and found its force constants by perturbation theory, at 500 eV and Γ. They were interpolated to 4×4×4 wavevectors, with the long-ranged forces of the Born charges. A mode's diffusivity sums its couplings to the others by the heat flux, and we gave that sum's delta function a Gaussian's standard deviation of 0.88 meV, which is four spacings of the lower half of the modes. The modes have Bose–Einstein statistics, and the structure is frozen at every temperature. Anharmonicity, the long free paths of sound waves, any electrons' heat and a film's interfaces are left out.", "known_error": "It usually reads low, and it failed its check on films. For about 55 bulk oxide glasses at room temperature, it gave a median 0.8 of the measured value, and 0.65 to 1.1 for eight in ten. About a quarter of those were measured as diffusivities, which we multiplied by our own heat capacities. For 19 oxide and nitride films the median was 0.8 too, but that range was 0.5 to 1.6, and it predicted the changes between one laboratory's films no better than assuming none. In–Zn and In–Ga–Zn oxides read 0.45 to 0.75, and no oxide of Hf or Zr could be checked. Other temperatures are nearly unchecked, and the cold values can be much lower still, as Si₃N₄'s was at 100 K.", "at_300_k_w_per_m_k": 0.559, "along_x_y_and_z_at_300_k_w_per_m_k": [0.592, 0.52, 0.565], "by_temperature_w_per_m_k": {"100 K": 0.307, "150 K": 0.403, "200 K": 0.474, "250 K": 0.524, "300 K": 0.559, "400 K": 0.601, "500 K": 0.624, "600 K": 0.638}}, "dielectric_response": {"method": "Perturbation theory in r²SCAN+rVV10 by our DFT code, on a shifted 2×2×2 mesh, with the ions' part from the harmonic modes at Γ. One soft mode can dominate that part in a cell.", "known_error": "These weren't themselves checked against measurements. In 356 oxide cells both constants were a median 2% above those of a method in VASP, whose static constant erred by about 25% against measured oxides. That one was 1.6 to 1.8 times too high for five of nine films with much La or Zr, and only 0.4 to 0.6 of the four highest measured constants, those of Nb₂O₅, SrTa₂O₆, LaLuO₃ and a bismuth borate.", "electronic_dielectric_constant": 3.76, "static_dielectric_constant": 16.7, "mean_born_charges_e": {"Ba": 2.76, "Hf": 4.49, "O": -2.39, "Zr": 4.6}}, "run_times": ["r²SCAN+rVV10 relaxation, perturbation theory with a field and Allen–Feldman sums in our DFT code (104 atoms): 913 s on 16 vCPUs (AMD EPYC)."]}